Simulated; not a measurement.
{"formula": "Rb3CdMn2Cl9", "space_group": "P-3m1", "property": "relaxed structure and formation energy", "method": {"name": "r²SCAN+U+rVV10 (U = 1.7 eV on Mn)", "program": "dft", "known_error": "On oxides and halides with a U in our tests, it missed measured formation enthalpies by 0.03 eV per atom and volumes by 2% on average. Its competing phases and elements may have used any of our builds. Put on one zero, their energies agreed within 0.13 meV per atom in nine of ten, but about one magnetic run in fifty ended in another state."}, "notes": ["A learned potential took the relaxation's first steps, and DFT finished it. No distortion of lower symmetry was looked for, except any that an order of spins or orbitals brings, so the crystal may be unstable against one.", "The hull is built from a list of measured and predicted phases of these elements, in the same method. Most of those were relaxed by a learned potential and then loosely by DFT, which in a few left the potential's cell as it was.", "The energies of the metals with a U, and of O₂, F₂ and Cl₂, each have a shift that is fitted to measured formation enthalpies.", "A label such as Rb1 counts that element's sites, in the structure's order.", "The formation energy is relative to bcc Rb, hcp Cd, Mn's fitted energy and Cl₂'s fitted energy.", "Our list of phases has no other structure of this formula, so none was compared.", "In our tests on five chlorides and bromides, the gap in r²SCAN with a U was up to 1.5 eV too narrow.", "r²SCAN+U+rVV10 can choose the wrong magnetic order, or give one to a crystal that really has none."], "structure": {"cell": {"a": 7.185, "c": 8.801}, "sites": [["Rb", "1a", 0, 0, 0], ["Rb", "2d", "1/3", "2/3", 0.3337], ["Cd", "1b", 0, 0, 0.5], ["Mn", "2d", "1/3", "2/3", 0.8374], ["Cl", "3e", 0.5, 0, 0], ["Cl", "6i", 0.1696, 0.8304, 0.6708]], "relaxed_in": "r²SCAN+U+rVV10 (U = 1.7 eV on Mn)", "before_relaxation": {"source": "a calculated one from the Alexandria database", "space_group": "P-3m1", "cell": {"a": 7.284, "c": 8.928}, "sites": [["Rb", "1a", 0, 0, 0], ["Rb", "2d", "1/3", "2/3", 0.3323], ["Cd", "1b", 0, 0, 0.5], ["Mn", "2d", "1/3", "2/3", 0.8381], ["Cl", "3e", 0.5, 0, 0], ["Cl", "6i", 0.1707, 0.8293, 0.6728]]}}, "values": {"formation_energy_eV_per_atom": -1.869, "energy_above_hull_meV_per_atom": 7, "band_gap_eV": 3.45, "gap_is_direct": false, "least_direct_gap_eV": 3.49, "density_g_per_cm3": 3.37, "volume_Å3_per_atom": 26.23, "magnetic_order": "antiferromagnetic", "kind_of_order_is_decided_in_this_method": true, "net_moment_μB_per_formula_unit": 0.0, "dimensions_of_bonding": 3, "is_polar": false, "nearest_neighbours_Å": {"Mn–Cl": 2.51, "Cd–Cl": 2.59, "Rb–Cl": 3.58}, "neighbours": {"Rb1": "12 Cl (6 at 3.58 and 6 at 3.59 Å) [RbCl₁₂ cuboctahedron]", "Rb2": "12 Cl (6 at 3.59 and 6 at 3.60 Å) [RbCl₁₂ cuboctahedron]", "Cd": "6 Cl at 2.59 Å [CdCl₆ octahedron]", "Mn": "6 Cl (3 at 2.51 and 3 at 2.52 Å) [MnCl₆ octahedron]", "Cl1": "2 Mn at 2.52 Å (180° apart) and 4 Rb (2 at 3.59 and 2 at 3.60 Å)", "Cl2": "1 Mn at 2.51 Å, 1 Cd at 2.59 Å (Mn–Cl–Cd 180°) and 4 Rb (1 at 3.58, 2 at 3.59 and 1 at 3.60 Å)"}, "lowest_mixture_of_other_formulas": [{"formula": "RbMnCl3", "space_group": "P6_3/mmc", "share_of_atoms": 0.667, "formation_energy_eV_per_atom": -1.933, "structure_is_from": "the Materials Project"}, {"formula": "RbCdCl3", "space_group": "Pnma", "share_of_atoms": 0.333, "formation_energy_eV_per_atom": -1.762, "structure_is_from": "the Materials Project"}], "energy_above_that_mixture_meV_per_atom": 7}, "notes_on_the_results": {"notes": ["Through its 6 Cl, Cd shares corners with 6 Mn. Through its 6 Cl, Mn shares corners with 3 Cd and 3 Mn (Mn–Cl–Mn 180°). That count leaves out Rb.", "Occupations of the d shells' natural orbitals, out of 1 for each spin, with U = 1.7 eV on Mn: Mn, majority 1.00 × 3, 0.99 × 2 and minority 0.10 × 2, 0.03 × 3.", "The band gap is indirect, from L to Γ. The least direct gap lies at Γ."]}, "run_times": {"relaxation_and_ground_state": ["The learned potential PET-OMat, first guess at the structure, which DFT may not use (15 atoms): 9 s on 4 vCPUs (AMD EPYC).", "r²SCAN+U+rVV10 single point, 7 runs (spin-polarised): from 22 s (15 atoms, 36 k-points, light settings) to 43 s (30 atoms, 9 k-points, light settings) on 4 vCPUs (Intel Xeon), summing to 3.7 min.", "r²SCAN+U+rVV10 single point, 6 runs (spin-polarised): from 16 s (30 atoms, 18 k-points, light settings) to 27 s (30 atoms, 24 k-points, light settings) on 16 vCPUs (Intel Xeon), summing to 2.1 min.", "r²SCAN+U+rVV10 relaxation (15 atoms, 36 k-points, spin-polarised, 4 steps): 13 s on 16 vCPUs (Intel Xeon).", "r²SCAN+U+rVV10 single point with band energies, 2 runs (15 atoms, 135 k-points, spin-polarised): 24 s (bands at 11 k-points) and 33 s (bands at 25 k-points) on 16 vCPUs (Intel Xeon).", "Together these used 67 vCPU-minutes."]}}